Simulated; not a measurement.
{"formula": "Ti3CuN", "space_group": "Cmcm", "property": "plasma frequency and Fermi velocity", "method": {"name": "r²SCAN", "program": "The DFT code and BoltzTraP2 26.3.1", "known_error": "In our tests on 28 metals, its plasma frequencies missed the measured ones by 13% in the median and were mostly too high, most of all in the magnets Fe and FeSn, at 1.7 and 2.6 times the measured."}, "notes": ["BoltzTraP2 interpolated the bands from 283 irreducible k-points. The sums over the Fermi surface are at 300 K, without spin–orbit coupling. The plasma frequency is Drude's, unscreened. All electrons are taken to have one mean free path λ, which isn't calculated. Correlations that make electrons heavier are left out."], "structure": {"cell": {"a": 3.045, "b": 10.458, "c": 8.191}, "sites": [["Ti", "4c", 0, 0.0486, 0.25], ["Ti", "8f", 0, 0.3725, 0.0498], ["Cu", "4c", 0, 0.7483, 0.25], ["N", "4a", 0, 0, 0]], "relaxed_in": "r²SCAN", "starting_structure": "a calculated one, made by putting other elements into a structure from the Materials Project or the Crystallography Open Database and relaxing it with the learned potential PET-OMat"}, "values": {"plasma_frequency_eV": 3.03, "rms_fermi_velocity_1e5_m_per_s": 2.47, "resistivity_times_mean_free_path_1e-16_ohm_m2": 14.3, "lowest_plasma_frequency_eV": 2.32, "highest_plasma_frequency_eV": 3.87, "resistivity_times_mean_free_path_along_best_axis_1e-16_ohm_m2": 9.48, "resistivity_times_mean_free_path_along_worst_axis_1e-16_ohm_m2": 23.2}, "ground_state": {"method": "r²SCAN", "program": "dft", "energy_above_hull_meV_per_atom": 0, "magnetic_order": "none"}, "notes_on_the_results": {"notes": ["The plasma frequency is 3.87 eV along a, 2.68 along c and 2.32 along b, with a root mean square of 3.03. On their own k-mesh, these sums have 0.75 states per eV and atom at the Fermi level.", "The resistivity times λ is 9.48 × 10⁻¹⁶ Ω m² along a, 16.3 along c and 23.2 along b, with a harmonic mean of 14.3."]}, "run_times": {"this_property": ["r²SCAN single point with band energies, 3 runs (10 atoms, 432 k-points): from 9 s (bands at 120 k-points) to 14 s (bands at 283 k-points) on 16 vCPUs (AMD EPYC), summing to 36 s.", "BoltzTraP2, band interpolation and Boltzmann transport, 2 runs (10 atoms, 7 bands): 3 s (120 irreducible k-points) and 4 s (283 irreducible k-points) on 4 vCPUs (Intel Xeon).", "Together these used 10 vCPU-minutes."]}}